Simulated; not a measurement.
{"formula": "Cs2CuHgBr6", "space_group": "I4/mmm", "property": "magnetic ground state among collinear orders", "method": {"name": "r²SCAN+U+rVV10 (U = 3 eV on Cu)", "program": "dft", "known_error": "It can choose the wrong order, or give one to a crystal that really has none, and on three antiferromagnets of divalent Cu in our tests, r²SCAN with a U made the strongest coupling 1.3 to 1.9 times the measured one. Its competing phases and elements may have used any of our builds. Put on one zero, their energies agreed within 0.13 meV per atom in nine of ten, but about one magnetic run in fifty ended in another state."}, "notes": ["The moments are spins alone, and a site's is that within a sphere whose radius is about 0.4 of its atom's shortest bond.", "A label such as Br2 counts that element's sites, in the structure's order.", "The values with spin–orbit coupling rest on a further run, with no atom moved and the spins started along c. All the others leave it out.", "In our tests on five chlorides and bromides, the gap in r²SCAN with a U was up to 1.5 eV too narrow."], "caution": "Some of these results are doubtful; see the notes after them.", "structure": {"cell": {"a": 7.696, "c": 10.983}, "sites": [["Cs", "4d", 0, 0.5, 0.25], ["Cu", "2a", 0, 0, 0], ["Hg", "2b", 0, 0, 0.5], ["Br", "4e", 0, 0, 0.272], ["Br", "8h", 0.2237, 0.2237, 0]], "relaxed_in": "r²SCAN+U+rVV10 (U = 3 eV on Cu)", "starting_structure": "a calculated one, made by putting other elements into a structure from the Materials Project or the Crystallography Open Database and relaxing it with the learned potential PET-OMat"}, "values": {"magnetic_order": "antiferromagnetic", "kind_of_order_is_decided_in_this_method": true, "net_moment_μB_per_formula_unit": 0.0, "site_moments_μB": {"Cu": [0.42, -0.42], "Br2": [0.08, -0.08]}, "with_spin_orbit": {"sizes_of_spin_moments_μB": {"Cu": 0.41}}, "without_it_on_the_same_k_points": {"sizes_of_spin_moments_μB": {"Cu": 0.42}}, "list_of_orders": [{"order": "the ground state's order (spins opposed in half of the Cu–Cu pairs at 7.70 Å and half at 7.73 Å)", "energy_meV_per_magnetic_atom": -7.0}, {"order": "parallel spins", "energy_meV_per_magnetic_atom": 0}, {"order": "spins opposed in none of the Cu–Cu pairs at 7.70 Å and all at 7.73 Å", "energy_meV_per_magnetic_atom": 3.4}, {"order": "spins opposed in all of the Cu–Cu pairs at 7.70 Å and half at 7.73 Å", "energy_meV_per_magnetic_atom": 3.5}]}, "ground_state": {"method": "r²SCAN+U+rVV10", "program": "dft", "energy_above_hull_meV_per_atom": 0}, "notes_on_the_results": {"notes": ["By their coarse meshes of k-points, the list's energies can be several meV off.", "Spins are opposed in half of the Cu–Cu pairs at 7.70 Å and in half at 7.73 Å. The spins form alternating (101) layers, 6.3 Å apart. With its spins parallel, the net moment is 1.00 μB per formula unit, which counts the spin outside the spheres too.", "This is the lowest state found from five collinear starts. The list's distances and energies, per Cu, are from rougher runs with fewer k-points, on the structure relaxed from parallel spins. With the full k-points, and relaxed only where that promised a gain, this state lies 7.2 meV per Cu below parallel spins. Relaxing this order promised next to no gain, so its structure is the one to which the parallel start relaxed. The list leaves out the state without moments, which lies at +171.", "The electrons with a U may settle in several states, and this is the lowest that a search found in this cell."]}}